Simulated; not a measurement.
{"formula": "LiB2PO6", "space_group": "C2/c", "property": "relaxed structure and formation energy", "method": {"name": "r²SCAN", "program": "dft", "known_error": "On oxides and halides in our tests, it missed measured formation enthalpies by 0.07 eV per atom and volumes by 1% on average. Its competing phases and elements may have used any of our builds. Put on one zero, their energies agreed within 0.13 meV per atom in nine of ten, but about one magnetic run in fifty ended in another state."}, "notes": ["A learned potential took the relaxation's first steps, and DFT finished it. No distortion of lower symmetry was looked for, except any that an order of spins or orbitals brings, so the crystal may be unstable against one.", "The hull is built from a list of measured and predicted phases of these elements, in the same method. Most of those were relaxed by a learned potential and then loosely by DFT, which in a few left the potential's cell as it was.", "A label such as O1 counts that element's sites, in the structure's order.", "Our list of phases has no other structure of this formula, so none was compared.", "The gap in r²SCAN is typically 20 to 30% too narrow, by our tests."], "structure": {"cell": {"a": 8.942, "b": 9.646, "c": 4.51, "beta": 115.42}, "sites": [["Li", "4e", 0, 0.0992, 0.25], ["B", "8f", 0.2259, 0.0725, 0.8439], ["P", "4e", 0, 0.7099, 0.25], ["O", "8f", 0.1029, 0.3792, 0.0497], ["O", "8f", 0.115, 0.1994, 0.6562], ["O", "8f", 0.1813, 0.037, 0.1051]], "relaxed_in": "r²SCAN", "before_relaxation": {"source": "a calculated one from the Alexandria database", "space_group": "C2/c", "cell": {"a": 9.056, "b": 9.783, "c": 4.583, "beta": 115.77}, "sites": [["Li", "4e", 0, 0.098, 0.25], ["B", "8f", 0.2277, 0.0723, 0.844], ["P", "4e", 0, 0.7117, 0.25], ["O", "8f", 0.1025, 0.3773, 0.0482], ["O", "8f", 0.1146, 0.1982, 0.6578], ["O", "8f", 0.1837, 0.0344, 0.1018]]}}, "values": {"formation_energy_eV_per_atom": -2.491, "energy_above_hull_meV_per_atom": 45, "cohesive_energy_eV_per_atom": 5.93, "band_gap_eV": 7.65, "gap_is_direct": false, "least_direct_gap_eV": 8.01, "density_g_per_cm3": 2.94, "volume_Å3_per_atom": 8.78, "magnetic_order": "none", "dimensions_of_bonding": 3, "is_polar": false, "nearest_neighbours_Å": {"B–O": 1.44, "P–O": 1.53, "Li–O": 1.93}, "neighbours": {"Li": "6 O (2 at 1.93, 2 at 2.08 and 2 at 2.17 Å)", "B": "4 O (2 at 1.44, 1 at 1.47 and 1 at 1.57 Å)", "P": "4 O (2 at 1.53 and 2 at 1.54 Å)", "O1": "1 B at 1.47 Å and 1 P at 1.53 Å (B–O–P 128°)", "O2": "1 P at 1.54 Å, 1 B at 1.57 Å (P–O–B 129°) and 1 Li at 1.93 Å", "O3": "2 B at 1.44 Å (135° apart) and 2 Li at 2.08 and 2.17 Å"}, "shortest_distances_of_other_pairs_Å": {"Li–Li": 2.96}, "lowest_mixture_of_other_formulas": [{"formula": "BPO4", "space_group": "I-4", "share_of_atoms": 0.5, "formation_energy_eV_per_atom": -2.48, "structure_is_from": "the Materials Project"}, {"formula": "Li3B7O12", "space_group": "P-1", "share_of_atoms": 0.367, "formation_energy_eV_per_atom": -2.594, "structure_is_from": "the Materials Project"}, {"formula": "Li3PO4", "space_group": "Pmn2_1", "share_of_atoms": 0.133, "formation_energy_eV_per_atom": -2.588, "structure_is_from": "the Materials Project"}], "energy_above_that_mixture_meV_per_atom": 45}, "notes_on_the_results": {"notes": ["Through its 6 O, Li shares edges with 2 Li and 4 B, and corners with 2 B and 2 P. Through its 4 O, B shares edges with 2 Li, and corners with 1 Li, 2 B (B–O–B 135°) and 2 P. Through its 4 O, P shares corners with 2 Li and 4 B.", "The formation energy is relative to bcc Li, α-rhombohedral B, black P (measured enthalpies usually start from red P or else from white P, which lies higher) and O₂ molecules.", "No moments survive from a start with parallel spins.", "The band gap is indirect, from the zone-boundary point k = (0, 1, 0) to Γ. The least direct gap lies at Γ. Here k is in the reciprocal axes of the conventional cell."]}, "run_times": {"relaxation_and_ground_state": ["The learned potential PET-MAD, first guess at the structure, which DFT may not use (20 atoms): 11 s on 4 vCPUs (Intel Xeon).", "r²SCAN single point (20 atoms, 60 k-points, spin-polarised): 19 s on 4 vCPUs (Intel Xeon).", "r²SCAN single point (20 atoms, 224 k-points): 6 s on 16 vCPUs (Intel Xeon).", "r²SCAN relaxation (20 atoms, 60 k-points, 6 steps): 6 s on 16 vCPUs (Intel Xeon).", "r²SCAN single point with band energies (20 atoms, 60 k-points, bands at 114 k-points): 8 s on 16 vCPUs (Intel Xeon).", "r²SCAN single point with band energies (20 atoms, 60 k-points, bands at 10 k-points): 9 s on 4 vCPUs (Intel Xeon).", "Together these used 7.9 vCPU-minutes."]}}